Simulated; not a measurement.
{"formula": "Sr4Al6WO16", "space_group": "I-43m", "property": "elastic stiffness", "method": {"name": "r²SCAN, from the stresses under strains of about 1% with the atoms relaxed, at 0 K", "program": "dft", "known_error": "In our tests of r²SCAN on semiconductors and insulators without moments, the bulk modulus was typically 6% from the measured one (167 crystals), and the shear modulus 4%, mostly too high (57)."}, "notes": ["The constants are the independent ones, in Voigt's notation.", "The first three moduli are a polycrystal's, as Hill's means of Reuss's and Voigt's bounds, and they give the sound speeds and the Debye temperature. The hydrostatic bulk modulus is a single crystal's, in the limit of zero pressure. The minimum conductivity is Cahill's estimate of what vibrations alone would carry in the same solid fully disordered, at high temperature, and isn't the crystal's.", "An elastically stable crystal can still have unstable vibrations.", "The values leave out spin–orbit coupling.", "The remaining notes are on the crystal's structure and ground state.", "In a wide-gap oxide of Ti, V, Nb, Ta, Mo or W, the gap in r²SCAN is typically 0 to 15% below the measured edge of absorption, by our tests."], "values": {"bulk_modulus_GPa": 85.8, "shear_modulus_GPa": 45.3, "young_modulus_GPa": 116, "poisson_ratio": 0.28, "elastically_stable": true, "elastic_constants_GPa": {"C11": 124, "C12": 66.5, "C44": 61.3}, "density_g_per_cm3": 3.65, "hydrostatic_bulk_modulus_GPa": 85.8, "bulk_modulus_bounds_GPa": [85.8, 85.8], "shear_modulus_bounds_GPa": [42.3, 48.3], "universal_anisotropy_index": 0.71, "bulk_over_shear_modulus": 1.89, "young_moduli_along_x_y_z_GPa": [77.9, 77.9, 77.9], "linear_compressibilities_along_x_y_z_per_TPa": [3.89, 3.89, 3.89], "longitudinal_sound_speed_km_per_s": 6.33, "transverse_sound_speed_km_per_s": 3.52, "mean_sound_speed_km_per_s": 3.92, "debye_temperature_K": 463, "minimum_lattice_thermal_conductivity_W_per_m_K": 1.2}, "structure": {"cell": {"a": 9.533}, "sites": [["Sr", "8c", 0.2469, 0.2469, 0.2469], ["Al", "12d", 0.25, 0.5, 0], ["W", "2a", 0, 0, 0], ["O", "8c", 0.3927, 0.3927, 0.3927], ["O", "24g", 0.1583, 0.1583, 0.4965]], "relaxed_in": "r²SCAN", "starting_structure": "a calculated one from the Materials Project"}, "ground_state": {"method": "r²SCAN", "program": "dft", "energy_above_hull_meV_per_atom": 22, "magnetic_order": "none"}, "run_times": {"this_property": ["r²SCAN relaxation in a fixed cell for the elastic constants, 3 runs (27 atoms, 4×4×4 k-mesh): from 9 s (1 step) to 36 s (6 steps) on 16 vCPUs (AMD EPYC), summing to 73 s."]}}